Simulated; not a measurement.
{"formula": "Au2InTe3", "space_group": "Cc", "property": "electric field gradients and quadrupole couplings", "method": {"name": "r²SCAN+rVV10", "program": "dft", "known_error": "These runs use's own PAW data, which differ from the ground state's."}, "notes": ["The gradients are for atoms at rest. Vzz is the tensor's principal value of largest size. A coupling is the size of eQVzz/h, for the isotope's tabulated quadrupole moment Q (Stone, IAEA, INDC(NDS)-0833, 2021). A site's number counts its element's sites in the structure's order.", "Spin–orbit coupling is left out, which can move the gradients at and beside Au, In and Te. In our tests it moved some heavy elements' by next to nothing, and Bi's in Bi₂Se₃ by over half."], "caution": "Some of these results are doubtful; see the notes after them.", "values": {"sites": {"Au1": {"Vzz_1e21_V_per_m2": 4.15, "asymmetry": 0.28, "Vzz_axis": "towards a neighbouring Te", "isotope": "197Au", "quadrupole_coupling_size_MHz": 54.9, "highest_NQR_line_MHz": 27.8}, "Au2": {"Vzz_1e21_V_per_m2": 2.73, "asymmetry": 0.63, "Vzz_axis": "towards a neighbouring Te", "isotope": "197Au", "quadrupole_coupling_size_MHz": 36.1, "highest_NQR_line_MHz": 19.2}, "In": {"Vzz_1e21_V_per_m2": -3.21, "asymmetry": 0.95, "isotope": "115In", "quadrupole_coupling_size_MHz": 60.0, "highest_NQR_line_MHz": 9.23}, "Te1": {"Vzz_1e21_V_per_m2": -10.4, "asymmetry": 0.63}, "Te2": {"Vzz_1e21_V_per_m2": 7.53, "asymmetry": 0.27}, "Te3": {"Vzz_1e21_V_per_m2": 8.54, "asymmetry": 0.32}}}, "structure": {"cell": {"a": 7.762, "b": 13.403, "c": 7.712, "beta": 109.47}, "sites": [["Au", "4a", 0, 0.0811, 0], ["Au", "4a", 0.0179, 0.2536, 0.5054], ["In", "4a", 0.0226, 0.4125, 0.0177], ["Te", "4a", 0.3776, 0.0865, 0.1275], ["Te", "4a", 0.3848, 0.2586, 0.6372], ["Te", "4a", 0.4053, 0.4134, 0.1338]], "relaxed_in": "r²SCAN+rVV10", "starting_structure": "a calculated one from the Alexandria database"}, "ground_state": {"method": "r²SCAN+rVV10", "program": "dft", "energy_above_hull_meV_per_atom": 71, "magnetic_order": "none"}, "notes_on_the_results": {"notes": ["At Au2, a coarser mesh of k-points changes the gradient by 5%.", "By Löwdin's projections in the DFT code, Au1's d orbitals hold 9.72 electrons, and dxy + dx²−y² − (dxz + dyz)/2 − dz² is −0.04, with z along the axis of Vzz; Au2's d orbitals hold 9.73 electrons, and dxy + dx²−y² − (dxz + dyz)/2 − dz² is 0.00, with z along the axis of Vzz. These counts move charge from anions to cations, so they compare only between sites with like neighbours, and to about 0.03 electron. A positive imbalance makes Vzz more positive, but uneven p orbitals, which aren't counted, often outweigh it.", "The gradient at Au1 and Au2 is less sure than the known error says. Those of linear gold(I) were 11 to 38% too small, and those of square-planar gold(III) up to 1.9 mm/s off, most of all where the measured one is near zero.", "At In, Te1, Te2 and Te3, a coarser mesh of k-points may change the gradient by up to a quarter, or by 0.04 × 10²¹ V/m² where it is small.", "Where the asymmetry is near 1, Vzz's sign and axis say little."]}, "run_times": {"this_property": ["r²SCAN+rVV10 single point with electric field gradients (12 atoms, 525 k-points): 2.0 min on 16 vCPUs (Intel Xeon).", "r²SCAN+rVV10 single point with electric field gradients on a coarser k-mesh as a check (12 atoms, 294 k-points): 87 s on 4 vCPUs (Intel Xeon).", "r²SCAN+rVV10 single point (12 atoms, 294 k-points): 53 s on 16 vCPUs (AMD EPYC).", "Together these used 51 vCPU-minutes."]}}